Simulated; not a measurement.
{"formula": "Hf2MnRu", "space_group": "P4/mmm", "property": "magnetic ground state among collinear orders", "method": {"name": "r²SCAN", "program": "dft", "known_error": "On metals of V to Ni other than oxides and halides in our tests, it told rightly whether a magnet has a net moment or is an antiferromagnet in 82 of 96, made strong magnets' net moments 14% too large on average, and gave moments to 13 of 22 that have no magnetic order. Its competing phases and elements may have used any of our builds. Put on one zero, their energies agreed within 0.13 meV per atom in nine of ten, but about one magnetic run in fifty ended in another state."}, "notes": ["The moments are spins alone, and a site's is that within a sphere whose radius is about 0.4 of its atom's shortest bond.", "The values with spin–orbit coupling rest on a further run, with no atom moved and the spins started along c. All the others leave it out.", "Moments that are too large can reverse the polarisation's sign, as they do in iron.", "In our tests r²SCAN made most magnetic metals' net moments too large, a few by over half. A weak moment can be several times too large, and even a large one may not be real."], "caution": "Some of these results are doubtful; see the notes after them.", "structure": {"cell": {"a": 3.208, "c": 6.642}, "sites": [["Hf", "2g", 0, 0, 0.2557], ["Mn", "1c", 0.5, 0.5, 0], ["Ru", "1d", 0.5, 0.5, 0.5]], "relaxed_in": "r²SCAN", "starting_structure": "a calculated one from the Alexandria database"}, "values": {"magnetic_order": "ferromagnetic", "kind_of_order_is_decided_in_this_method": false, "net_moment_μB_per_formula_unit": 1.8, "magnetisation_T": 0.31, "site_moments_μB": {"Hf": -0.3, "Mn": 2.97}, "spin_polarisation_at_fermi_level_percent": -34, "with_spin_orbit": {"sizes_of_spin_moments_μB": {"Hf": 0.3, "Mn": 2.98}, "net_spin_moment_μB_per_formula_unit": 1.83}, "without_it_on_the_same_k_points": {"sizes_of_spin_moments_μB": {"Hf": 0.3, "Mn": 2.97}, "net_spin_moment_μB_per_formula_unit": 1.8}, "list_of_orders": [{"order": "parallel spins", "energy_meV_per_magnetic_atom": 0}, {"order": "spins opposed in none of the Mn–Mn pairs at 3.21 Å and all at 6.64 Å", "energy_meV_per_magnetic_atom": 13.4}, {"order": "spins opposed in half of the Mn–Mn pairs at 3.21 Å and none at 6.64 Å", "energy_meV_per_magnetic_atom": 146}, {"order": "spins opposed in all of the Mn–Mn pairs at 3.21 Å and all at 6.64 Å (1.6 μB on Mn)", "energy_meV_per_magnetic_atom": 259}]}, "ground_state": {"method": "r²SCAN", "program": "dft", "energy_above_hull_meV_per_atom": 79}, "notes_on_the_results": {"notes": ["By their coarse meshes of k-points, the list's energies can be several meV off.", "The polarisation is averaged over about 0.1 eV, and is negative since it favours the minority spin.", "The magnetic order is undecided, since the lowest states are too close to rank with confidence. One of them has opposed spins and no net moment, and the values are for another. The opposed moments on Hf are too small to count in the order's name, and over 0.5 μB they would make it ferrimagnetic.", "This is the lowest state found from 18 collinear starts. The list's distances and energies, per Mn, are from rougher runs with fewer k-points, on one structure close to the final one. With the two compared states relaxed and with the full k-points, the best other state lies 3.8 meV per Mn higher. The list leaves out further states, from +267 up.", "The best other state has relaxed into a structure that differs from the ground state's by a strain of up to 1.9% and shifts of up to 0.02 Å. A start with parallel spins that is relaxed from there reaches no clearly lower form."]}}